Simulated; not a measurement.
{"formula": "TiTa2V2B6", "space_group": "Cmmm", "property": "relaxed structure and formation energy", "method": {"name": "r²SCAN", "program": "dft", "known_error": "On alloys and other crystals with few anions or none in our tests, it missed measured formation enthalpies by 0.05 eV per atom and volumes by 1.5% on average. Its competing phases and elements may have used any of our builds. Put on one zero, their energies agreed within 0.13 meV per atom in nine of ten, but about one magnetic run in fifty ended in another state."}, "notes": ["A learned potential took the relaxation's first steps, and DFT finished it. No distortion of lower symmetry was looked for, except any that an order of spins or orbitals brings, so the crystal may be unstable against one.", "The values with spin–orbit coupling rest on a further run, with no atom moved. All the others leave it out.", "The hull is built from a list of measured and predicted phases of these elements, in the same method. Most of those were relaxed by a learned potential and then loosely by DFT, which in a few left the potential's cell as it was.", "In our tests the cohesive energies of 22 transition metals missed by 0.4 eV per atom on average, and a compound carries its elements' errors in proportion.", "The states at the Fermi level are averaged over about 0.1 eV.", "A label such as B1 counts that element's sites, in the structure's order.", "The formation energy is relative to ω-Ti (lower in r²SCAN than its usual form), bcc Ta, bcc V and α-rhombohedral B.", "Our list of phases has no other structure of this formula, so none was compared."], "structure": {"cell": {"a": 3.048, "b": 22, "c": 3.187}, "sites": [["Ti", "2a", 0, 0, 0], ["Ta", "4i", 0, 0.3816, 0], ["V", "4j", 0, 0.1973, 0.5], ["B", "4i", 0, 0.2724, 0], ["B", "4j", 0, 0.0828, 0.5], ["B", "4j", 0, 0.4603, 0.5]], "relaxed_in": "r²SCAN", "before_relaxation": {"source": "a calculated one from the Open Quantum Materials Database", "space_group": "Cmmm", "cell": {"a": 3.054, "b": 22.063, "c": 3.192}, "sites": [["Ti", "2a", 0, 0, 0], ["Ta", "4i", 0, 0.3815, 0], ["V", "4j", 0, 0.1973, 0.5], ["B", "4i", 0, 0.2721, 0], ["B", "4j", 0, 0.0823, 0.5], ["B", "4j", 0, 0.4603, 0.5]]}}, "values": {"formation_energy_eV_per_atom": -0.927, "energy_above_hull_meV_per_atom": 32, "cohesive_energy_eV_per_atom": 7.03, "band_gap_eV": 0.0, "states_at_fermi_level_per_eV_per_atom": 0.24, "unenhanced_sommerfeld_coefficient_mJ_per_K2_per_mol_of_atoms": 0.56, "density_g_per_cm3": 8.96, "volume_Å3_per_atom": 9.71, "magnetic_order": "none", "formation_energy_with_spin_orbit_eV_per_atom": -0.927, "band_gap_with_spin_orbit_eV": 0.0, "states_at_fermi_level_with_spin_orbit_per_eV_per_atom": 0.24, "dimensions_of_bonding": 3, "is_polar": false, "nearest_neighbours_Å": {"B–B": 1.75, "V–B": 2.3, "Ta–B": 2.34, "Ti–B": 2.37}, "neighbours": {"Ti": "12 B (8 at 2.37 and 4 at 2.42 Å), 4 Ta at 3.02 Å and 4 Ti (2 at 3.05 and 2 at 3.19 Å)", "Ta": "7 B (4 at 2.34, 2 at 2.35 and 1 at 2.40 Å), 4 V at 2.81 Å, 2 Ti at 3.02 Å and 4 Ta (2 at 3.05 and 2 at 3.19 Å)", "V": "7 B (6 at 2.30 and 1 at 2.52 Å), 6 V (2 at 2.78, 2 at 3.05 and 2 at 3.19 Å) and 4 Ta at 2.81 Å", "B1": "2 B at 1.81 Å (114° apart), 6 V at 2.30 Å and 1 Ta at 2.40 Å", "B2": "2 B at 1.79 Å (116° apart), 4 Ta at 2.34 Å, 2 Ti at 2.42 Å and 1 V at 2.52 Å", "B3": "3 B (1 at 1.75 and 2 at 1.79 Å), 2 Ta at 2.35 Å and 4 Ti at 2.37 Å"}, "lowest_mixture_of_other_formulas": [{"formula": "TaB", "space_group": "Cmcm", "share_of_atoms": 0.364, "formation_energy_eV_per_atom": -0.884, "structure_is_from": "the Materials Project"}, {"formula": "VB", "space_group": "Cmcm", "share_of_atoms": 0.364, "formation_energy_eV_per_atom": -0.917, "structure_is_from": "the Materials Project"}, {"formula": "TiB2", "space_group": "P6/mmm", "share_of_atoms": 0.273, "formation_energy_eV_per_atom": -1.115, "structure_is_from": "the Materials Project"}], "energy_above_that_mixture_meV_per_atom": 32}, "notes_on_the_results": {"notes": ["No lower state came from starting with parallel or opposed spins."]}, "run_times": {"relaxation_and_ground_state": ["The learned potential PET-OMat, first guess at the structure, which DFT may not use (11 atoms): 8 s on 4 vCPUs (AMD EPYC).", "r²SCAN single point, 8 runs (11 atoms): from 8 s (432 k-points, light settings) to 25 s (432 k-points, spin-polarised, light settings) on 4 vCPUs (AMD EPYC), summing to 2.1 min.", "r²SCAN single point, 4 runs (22 atoms, spin-polarised, light settings): from 14 s (240 k-points) to 17 s (216 k-points) on 16 vCPUs (AMD EPYC), summing to 62 s.", "r²SCAN relaxation, 2 runs (11 atoms): 10 s (480 k-points, 6 steps) and 13 s (960 k-points, 4 steps) on 16 vCPUs (AMD EPYC).", "r²SCAN single point with band energies (11 atoms, 540 k-points, bands at 463 k-points): 9 s on 16 vCPUs (AMD EPYC).", "r²SCAN single point with density of states (11 atoms, 200 k-points, 1,600-point k-mesh for the density of states): 10 s on 16 vCPUs (AMD EPYC).", "r²SCAN+SOC single point with density of states (11 atoms, 200 k-points, 1,600-point k-mesh for the density of states): 23 s on 16 vCPUs (AMD EPYC).", "Together these used 43 vCPU-minutes."]}}